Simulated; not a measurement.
{"formula": "CrF2", "space_group": "P2_1/c", "property": "an error bar on a formation energy", "method": {"name": "BEEF-vdW's ensemble, starting from the crystal as relaxed in r²SCAN+U (U = 1 eV on Cr)", "program": "VASP 6.6.1", "settings": {"compare": "elements"}, "run_in": "BEEF-vdW", "as_run": ["Energies in BEEF-vdW, by VASP. Each spread is one standard deviation over its ensemble of functionals, with the structures and densities held.", "The crystal was relaxed again in BEEF-vdW, from its ground state's magnetic order, and its volume grew by 8.7%."], "by_quantity": ["formation energy: BEEF-vdW, with its ensemble's spread"], "in_general": "The crystal, its elements and competing phases are relaxed in BEEF-vdW, which has an ensemble of variants (Wellendorff et al., 2012). All variants are GGAs with the same dispersion, so their spread misses shared errors. Of our 124 nonmagnetic compounds, 65% had a measured enthalpy within one spread. BEEF-vdW's formation enthalpies averaged 0.18 eV per atom too shallow for insulators, 0.12 for carbides, nitrides and borides, and about right for intermetallics. VASP gives the energies, their parts, forces and stresses, and ASE makes the ensemble's members from the parts. Our own scripts step the structures to their minima, take differences between phases, and work out the members' spread and shares."}, "notes": ["Energies in BEEF-vdW, by VASP. Each spread is one standard deviation over its ensemble of functionals, with the structures and densities held.", "It wasn't set against any competing phase.", "BEEF-vdW is run without the Hubbard U that the ground state had on Cr, so a partly filled shell's gap may shrink or close.", "All the ensemble's functionals are GGAs, so its spread leaves out what a U or exact exchange would do to d or f electrons with moments. Our 124 test compounds had no moments."], "caution": "Some of these results are doubtful; see the notes after them.", "structure": {"cell": {"a": 3.57, "b": 4.679, "c": 5.533, "beta": 122.04}, "sites": [["Cr", "2a", 0, 0, 0], ["F", "4e", 0.2473, 0.1969, 0.7949]], "relaxed_in": "r²SCAN+U (U = 1 eV on Cr)", "starting_structure": "a measured one from the Crystallography Open Database"}, "values": {"formation_energy_in_BEEF-vdW_in_eV_per_atom": "-2.452 (relaxed again to a volume 9% larger than its ground state's)", "spread_of_the_formation_energy_over_BEEF-vdW's_ensemble_in_eV_per_atom": "0.313 (relaxed again to a volume 9% larger than its ground state's)"}, "notes_on_the_results": {"notes": ["The crystal was relaxed again in BEEF-vdW, from its ground state's magnetic order, and its volume grew by 8.7%.", "Formation energy: −2.452 eV per atom, with a spread of 0.313, from antiferromagnetic bcc Cr (space group Im-3m) and F₂ molecules.", "In BEEF-vdW the crystal relaxed again to a volume 9% larger than its ground state's. So a difference from a value for the ground state's structure may be partly the structure's."], "on_the_method": {"uncertainty_of_the_calculation": {"formation energy": "0.31 eV per atom"}}}, "run_times": {"this_calculation": ["VASP, BEEF-vdW single point (6 atoms, 60 k-points, spin-polarised, light settings): 25 s on 16 vCPUs (Intel Xeon).", "The learned potential PET-OMat, finite-difference Hessian to precondition DFT's relaxation, 2 runs (6 atoms): 9 to 10 s each on 4 vCPUs (AMD EPYC).", "VASP, BEEF-vdW relaxation, 2 runs (6 atoms, spin-polarised): 6.5 min (120 k-points, 6 steps) and 6.6 min (240 k-points, 3 steps) on 16 vCPUs (AMD EPYC).", "VASP, BEEF-vdW single point with its error ensemble, 3 runs: from 37 s (2 atoms, 4,394 k-points, spin-polarised) to 3.0 min (2 atoms, 1 k-point) on 16 vCPUs, summing to 6.1 min.", "Together these used 5.2 vCPU-hours."]}}